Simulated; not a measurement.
{"formula": "Y2ScCu4Ge4", "space_group": "Immm", "property": "Bader charges", "method": {"name": "r²SCAN, with Bader's analysis of the density", "program": "our DFT code", "known_error": "In our tests on over 100 crystals, our DFT code's and VASP's mean charges of an element differed by 0.01 e in the median, and by about 0.3 e at most, in perchlorates, where our DFT code's match a calculation with all the electrons."}, "notes": ["Sites are numbered by element in the order of the structure's list, and are given only where an element's atoms differ by 0.05 e or more.", "A Bader charge is not an oxidation state: in a salt it's usually smaller, and in an alloy it also counts how the atoms share the space.", "Our own script averages the atoms' charges, and gives any maximum of the density on a bond between two like atoms of a non-metal or metalloid to those atoms.", "Electrons between the atoms, as in an electride, count as an atom's unless the density has a maximum there."], "structure": {"cell": {"a": 4.165, "b": 6.503, "c": 13.751}, "sites": [["Y", "4i", 0, 0, 0.37], ["Sc", "2b", 0, 0.5, 0.5], ["Cu", "8l", 0, 0.1898, 0.1695], ["Ge", "4g", 0, 0.3006, 0], ["Ge", "4j", 0.5, 0, 0.2134]], "relaxed_in": "r²SCAN", "starting_structure": "a calculated one from the Open Quantum Materials Database"}, "values": {"mean_charges_e": {"Y": 1.66, "Sc": 1.57, "Cu": -0.25, "Ge": -0.97}, "charges_of_unlike_sites_e": {"Ge1": -1.17, "Ge2": -0.77}, "mean_basin_volumes_Å3": {"Y": 14.7, "Sc": 12.1, "Cu": 14.3, "Ge": 21.8}}, "ground_state": {"method": "r²SCAN", "program": "our DFT code", "energy_above_hull_meV_per_atom": 17, "magnetic_order": "none"}, "run_times": {"this_property": ["Our DFT code, r²SCAN single point with Bader charges (11 atoms, 480 k-points): 43 s on 4 vCPUs (AMD EPYC)."]}}